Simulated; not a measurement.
{"formula": "Zr2VAgN", "space_group": "P4/mmm", "property": "Bader charges", "method": {"name": "r²SCAN, with Bader's analysis of the density", "program": "our DFT code", "known_error": "In our tests on over 100 crystals, our DFT code's and VASP's mean charges of an element differed by 0.01 e in the median, and by about 0.3 e at most, in perchlorates, where our DFT code's match a calculation with all the electrons."}, "notes": ["A Bader charge is not an oxidation state: in a salt it's usually smaller, and in an alloy it also counts how the atoms share the space.", "Our own script averages the atoms' charges, and gives any maximum of the density on a bond between two like atoms of a non-metal or metalloid to those atoms.", "Electrons between the atoms, as in an electride, count as an atom's unless the density has a maximum there.", "The remaining notes are on the crystal's structure and ground state.", "r²SCAN can give a metal moments that are too large, or that the real one lacks, and can choose the wrong order."], "values": {"mean_charges_e": {"Zr": 1.51, "V": 0.73, "Ag": -1.71, "N": -2.03}, "mean_basin_volumes_Å3": {"Zr": 14.8, "V": 13.7, "Ag": 25.9, "N": 11.7}}, "structure": {"cell": {"a": 4.489, "c": 4.008}, "sites": [["Zr", "2e", 0, 0.5, 0.5], ["V", "1a", 0, 0, 0], ["Ag", "1c", 0.5, 0.5, 0], ["N", "1b", 0, 0, 0.5]], "relaxed_in": "r²SCAN", "starting_structure": "a calculated one from the Alexandria database"}, "ground_state": {"method": "r²SCAN", "program": "our DFT code", "energy_above_hull_meV_per_atom": 56, "magnetic_order": "antiferromagnetic"}, "run_times": {"this_property": ["Our DFT code, r²SCAN single point with Bader charges (10 atoms, 512 k-points, spin-polarised): 35 s on 4 vCPUs (AMD EPYC)."]}}